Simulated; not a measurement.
{"formula": "FeSi2", "space_group": "Cmce", "property": "band gap's change with temperature", "method": {"name": "the non-adiabatic theory of Allen, Heine and Cardona, with r²SCAN's electrons and harmonic phonons from displaced atoms in a supercell, and a learned potential's thermal expansion", "program": "VASP 6.6.1, with our DFT code for the Born charges, the electronic permittivity and the expansion's effect on the gap; UPET 0.3.1 for the learned potentials; phonopy 4.13.0 to test the phonons; and our own scripts for the force constants, the longest polar waves, Fröhlich's estimate and the expansion", "known_error": "In our tests on tetrahedral group IV, III–V and II–VI semiconductors, 12 slopes near 300 K were typically 12% off measurement, mostly too gentle, and 15 zero-point shifts 40% off (most against the values in Miglio et al., arXiv:2011.12765), mostly too large in size, but other crystals may err far more: in LiH the method missed nearly all of the gap's measured fall from 0 to 300 K."}, "notes": ["Each shift, and each change of the cell, is from the static crystal, whose atoms are at rest. A band edge's shift is positive upward in energy. The edges' wave vectors are the ground state's, and a real or warm crystal may order its valleys otherwise. Excitons, spin–orbit coupling and the phonons' anharmonicity are left out.", "The thermal expansion is by the quasi-harmonic approximation to first order, in the learned potential PET-OMAD, on a structure that the potential relaxed and DFT didn't. Its strains are put on the cell that is given, and DFT gives their effect on the gap.", "Such potentials' expansions are typically 10 to 20% off measurement, and sometimes far more, and they often err on which axis expands more.", "The phonons were calculated in one supercell, of 96 atoms and with one wave vector for its electrons, and interpolated to a mesh of 12×12×10, with a correction for longer polar waves.", "Fröhlich's binding, αħω, is what the field of the polar phonons alone would give a carrier at its band edge, and is only for comparison. Its mass is the square of the mean of √m over directions and over the edge's bands, a polar phonon's energy from the edge.", "A band edge's k is in the reciprocal vectors of the cell that is given.", "The gap at 300 K is the ground state's gap plus the shift, so it has that gap's error.", "The remaining notes are on the crystal's structure and ground state.", "In an intermetallic compound, boride, carbide or silicide of a transition metal, the gap in r²SCAN can be too wide as well as too narrow."], "caution": "Some of these results are doubtful; see the notes after them.", "values": {"slope_at_300_K_meV_per_K": -0.37, "zero_point_shift_meV": -127, "shift_at_300_K_meV": -185, "change_from_0_to_300_K_meV": -58, "band_gap_at_300_K_in_r²SCAN_eV": 0.76, "by_vibrations_at_a_fixed_lattice": {"slope_at_300_K_meV_per_K": -0.3, "zero_point_shift_meV": -105, "shift_at_300_K_meV": -153}, "by_thermal_expansion": {"slope_at_300_K_meV_per_K": -0.07, "zero_point_shift_meV": -21, "shift_at_300_K_meV": -33}, "valence_edge_at_a_fixed_lattice": {"at": "the zone-boundary point k = (1, 0, 0)", "slope_at_300_K_meV_per_K": 0.12, "zero_point_shift_meV": 40, "shift_at_300_K_meV": 59}, "conduction_edge_at_a_fixed_lattice": {"at": "a point near k = (0.19, 0, 0.33)", "slope_at_300_K_meV_per_K": -0.18, "zero_point_shift_meV": -65, "shift_at_300_K_meV": -94}, "frohlich_coupling": {"hole": 0.18, "electron": 0.81}, "frohlich_binding_meV": {"hole": 10, "electron": 47}, "frohlich_mass_m_e": {"hole": 0.27, "electron": 5.7}, "mean_electronic_permittivity": 21.0, "mean_static_permittivity": 39.1, "mean_polar_phonon_meV": 57, "mean_phonon_meV": 42, "rms_displacement_along_one_axis_pm": {"Si": {"0 K": 4.3, "300 K": 5.8}, "Fe": {"0 K": 3.4, "300 K": 4.9}}, "volume_change_in_a_learned_potential_percent": {"0 K": 0.68, "300 K": 1.05}, "axes_change_at_300_K_in_a_learned_potential_percent": {"a": 0.27, "b": 0.44, "c": 0.34}}, "measured": ["The measured band gap is about 0.814 eV, an indirect gap, less the exciton binding energy, at 4 K, by optical absorption, on a single crystal, taken here to be of the form with space group Cmce (Udono et al., arXiv:cond-mat/0405482, 2004).", "A measured gap includes the effects of vibrations and of spin–orbit coupling, which usually narrow it, and an optical one is lower again by the exciton's binding. Where the gap is indirect, a value that isn't said to be direct or indirect may be the lowest direct gap.", "Measured: band gap 0.85 eV (β, direct).", "Measured: band gap 0.87 eV (β, orthorhombic, 298 K, direct).", "Measured: electronic permittivity 23 (β).", "Measured: electronic permittivity 31.4.", "Measured: static permittivity 31 (β, direct measurement).", "Measured: static permittivity 29.9 (β).", "Measured: static permittivity 29.9."], "structure": {"cell": {"a": 9.814, "b": 7.704, "c": 7.755}, "sites": [["Fe", "8d", 0.2168, 0, 0], ["Fe", "8f", 0, 0.1932, 0.1878], ["Si", "16g", 0.1267, 0.0444, 0.727], ["Si", "16g", 0.1282, 0.2265, 0.4506]], "relaxed_in": "r²SCAN", "starting_structure": "a measured one from the Crystallography Open Database"}, "ground_state": {"method": "r²SCAN", "program": "our DFT code", "energy_above_hull_meV_per_atom": 0, "band_gap_eV": 0.95, "magnetic_order": "none"}, "notes_on_the_results": {"notes": ["A second learned potential, PET-MAD, gives its own expansion, likewise of a structure that it relaxed, which moves the gap by −21 meV at 0 K and −33 meV at 300 K, with a slope of −0.072 meV/K.", "Halving that mesh moves the shifts at 0 and 300 K by 3 and 3 meV, and the slope by 0.01 meV/K.", "The conduction edge's shift was taken 0.11 Å⁻¹ from it, at the nearest point that the sums' meshes hold, which makes it less sure.", "In VASP's runs for the vibrations, the gap between the wave vectors of the ground state's edges is 0.93 eV before any shift."]}, "run_times": {"this_property": ["Our DFT code, r²SCAN single point, 8 runs (24 atoms): from 28 s (72 k-points) to 45 s (128 k-points) on 4 vCPUs (AMD EPYC), summing to 5.1 min.", "Our DFT code, r²SCAN DFPT permittivity and Born charges with their ground state (24 atoms, 72 k-points, 480-point k-mesh for the field's response in a reduced basis): 13 min on 16 vCPUs (AMD EPYC).", "Our DFT code, r²SCAN DFPT permittivity and Born charges with their ground state (24 atoms, 300 k-points, 3,840-point k-mesh for the field's response in a reduced basis): 32 min on 32 vCPUs (AMD EPYC).", "The learned potential PET-OMAD, relaxation, and quasi-harmonic phonons in supercells (24-atom unit cell): 6.7 min on 4 vCPUs (AMD EPYC).", "Our DFT code, r²SCAN single point with band energies, 8 runs (24 atoms, 72 k-points): from 6 s (bands at 18 k-points) to 21 s (bands at 38 k-points) on 16 vCPUs (AMD EPYC), summing to 97 s.", "Our DFT code, r²SCAN single point with band energies, 6 runs (24 atoms, 72 k-points): from 17 s (bands at 7 k-points) to 36 s (bands at 14 k-points) on 4 vCPUs, summing to 2.4 min.", "The learned potential PET-MAD, relaxation, and quasi-harmonic phonons in supercells (24-atom unit cell): 7.8 min on 4 vCPUs (AMD EPYC)."]}}